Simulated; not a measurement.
{"formula": "ErCo4B4", "space_group": "P4_2/nmc", "property": "magnetic moments under pressure", "method": {"name": "r²SCAN, from cells of slightly less and more volume with the shape and atoms relaxed, at 0 K", "program": "our DFT code", "known_error": "In our tests of r²SCAN on three strongly magnetic metals, the net moment's fall with pressure was within 12% of the measured one in two of them, but three times too small in YFe₂, and in 29 crystals whose d ln m/d ln V was 1 or more, another meta-GGA found no magnetic order in half, and typically differed by a factor of two in the rest; none of those tests used our PAW files with 4f in the core."}, "notes": ["The remaining notes are on the crystal's structure and ground state.", "Er is calculated as trivalent, with its 4f electrons held in the core, so their moment and levels are left out. Its PAW file is pslibrary's, regenerated with an added f projector that was set by agreement with VASP.", "r²SCAN can give a metal moments that are too large, or that the real one lacks, and can choose the wrong order."], "caution": "The crystal's structure or ground state is in some doubt; see the notes after the results.", "values": {"log_moment_slope_with_log_volume": 2.51, "hydrostatic_bulk_modulus_GPa": 240}, "structure": {"origin_choice": 2, "cell": {"a": 4.975, "c": 6.894}, "sites": [["Er", "2a", 0.75, 0.25, 0.75], ["Co", "8g", 0.25, 0.5043, 0.615], ["B", "8g", 0.25, 0.0742, 0.9098]], "relaxed_in": "r²SCAN", "starting_structure": "a calculated one from the Materials Project"}, "ground_state": {"method": "r²SCAN", "program": "our DFT code", "energy_above_hull_meV_per_atom": 0, "magnetic_order_without_4f_moments": "antiferromagnetic", "kind_of_order_is_decided_in_this_method": false}, "notes_on_the_results": {"notes": ["With 2% less and more volume (steps of 0.02 in ln V), and the shape and atoms relaxed, in the same magnetic order, the pressure changes by +5.00 and −4.59 GPa, which is a bulk modulus of 240 GPa. Each 1% of volume changes a by 0.34% and c by 0.33%.", "The integral of the spin density's size, which is 0.33 μB per atom, changes by −4.99% when squeezed and by +5.04% when stretched, so d ln m/d ln V is 2.51.", "The remaining notes are on the crystal's structure and ground state.", "The magnetic order is undecided, since the lowest states are too close to rank with confidence.", "In its magnetic order, a distortion shifts atoms by up to 0.01 Å, which is averaged out in the structure that is given."]}, "run_times": {"this_property": ["Our DFT code, r²SCAN relaxation in a fixed cell, 5 runs (36 atoms, 245 k-points, spin-polarised): from 58 s (1 step) to 1.7 min (3 steps) on 16 vCPUs (AMD EPYC), summing to 6.7 min."]}}